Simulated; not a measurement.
{"formula": "Tl2Cr3S6", "space_group": "C2/m", "property": "magnetic ground state among collinear orders", "method": {"name": "r²SCAN", "program": "dft", "known_error": "On metals of V to Ni other than oxides and halides in our tests, it told rightly whether a magnet has a net moment or is an antiferromagnet in 82 of 96, made strong magnets' net moments 14% too large on average, and gave moments to 13 of 22 that have no magnetic order. Its competing phases and elements may have used any of our builds. Put on one zero, their energies agreed within 0.13 meV per atom in nine of ten, but about one magnetic run in fifty ended in another state."}, "notes": ["The moments are spins alone, and a site's is that within a sphere whose radius is about 0.4 of its atom's shortest bond.", "A label such as Cr1 counts that element's sites, in the structure's order.", "The values with spin–orbit coupling rest on a further run, with no atom moved and the spins started along c. All the others leave it out.", "The polarisation is averaged over about 0.1 eV.", "Moments that are too large can reverse the polarisation's sign, as they do in iron.", "In our tests r²SCAN made most magnetic metals' net moments too large, a few by over half. A weak moment can be several times too large, and even a large one may not be real.", "Without a U, r²SCAN can turn an insulating sulfide or selenide with moments into a metal, as r²SCAN did GaV₄S₈ in our tests, though most such metals had no gap in HSE06 either."], "caution": "Some of these results are doubtful; see the notes after them.", "values": {"magnetic_order": "ferromagnetic", "kind_of_order_is_decided_in_this_method": true, "net_moment_μB_per_formula_unit": 8.26, "magnetisation_T": 0.41, "site_moments_μB": {"Cr1": 2.72, "Cr2": 2.71, "S1": -0.1, "S2": -0.12}, "spin_polarisation_at_fermi_level_percent": 45, "with_spin_orbit": {"sizes_of_spin_moments_μB": {"Cr": 2.71}, "net_spin_moment_μB_per_formula_unit": 8.18}, "without_it_on_the_same_k_points": {"sizes_of_spin_moments_μB": {"Cr": 2.71}, "net_spin_moment_μB_per_formula_unit": 8.18}, "list_of_orders": [{"order": "parallel spins", "energy_meV_per_magnetic_atom": 0}, {"order": "spins opposed in none of the Cr2–Cr2 pairs at 3.51 Å, none of the Cr1–Cr2 pairs at 3.51 Å, half of the Cr2–Cr2 pairs at 7.44 Å and half of the Cr1–Cr1 pairs at 7.48 Å", "energy_meV_per_magnetic_atom": 11.9}, {"order": "spins opposed in none of the Cr2–Cr2 pairs at 3.51 Å, none of the Cr1–Cr2 pairs at 3.51 Å, all of the Cr2–Cr2 pairs at 7.44 Å and all of the Cr1–Cr1 pairs at 7.48 Å", "energy_meV_per_magnetic_atom": 32}, {"order": "spins opposed in all of the Cr2–Cr2 pairs at 3.51 Å, all of the Cr1–Cr2 pairs at 3.51 Å, all of the Cr2–Cr2 pairs at 7.44 Å and none of the Cr1–Cr1 pairs at 7.48 Å", "energy_meV_per_magnetic_atom": 60}]}, "structure": {"cell": {"a": 6.131, "b": 10.646, "c": 7.482, "beta": 106.28}, "sites": [["Tl", "4g", 0, 0.1651, 0], ["Cr", "2c", 0, 0, 0.5], ["Cr", "4h", 0, 0.3299, 0.5], ["S", "4i", 0.2731, 0, 0.3237], ["S", "8j", 0.2277, 0.1667, 0.6787]], "relaxed_in": "r²SCAN", "starting_structure": "a calculated one from the Alexandria database"}, "ground_state": {"method": "r²SCAN", "program": "dft", "energy_above_hull_meV_per_atom": 14}, "notes_on_the_results": {"notes": ["By their coarse meshes of k-points, the list's energies can be several meV off.", "This is the lowest state found from 16 collinear starts. The list's distances and energies, per Cr, are from rougher runs with fewer k-points, on the structure relaxed from parallel spins. With the two compared states relaxed and with the full k-points, the best other state of short period (spins opposed in none of the Cr2–Cr2 pairs at 3.51 Å, none of Cr1–Cr2 at 3.51 Å, all of Cr2–Cr2 at 7.44 Å and all of Cr1–Cr1 at 7.48 Å) lies 31 meV per Cr higher. An order that turns over less often, as with two layers up and two down, or unevenly, as with one spin in four, lies closer to parallel spins, at +11.9 meV per Cr with the full k-points, but isn't counted as the best other state. The list leaves out further states, from +45 up."]}}